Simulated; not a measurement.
{"formula": "Sr2MgCuZn2", "space_group": "Ibam", "property": "optical response and colour of a metal", "method": {"name": "r²SCAN", "program": "dft", "known_error": "In our tests on 21 metals, its reflectance near 633 nm missed the measured one by 4 percentage points in the median, but by 19 to 28 in copper, TiN and AuAl₂, and in an earlier test by 38 in VN."}, "notes": ["The spectrum is that of independent particles, without local fields or spin–orbit coupling. The free electrons' damping isn't calculated, but taken as 0.1 eV. The transitions between bands are smeared by 0.1 eV, and their lifetimes, which would smooth peaks and dips, are left out.", "A reflectance is a flat surface's at normal incidence, and the colour is that of its mirror reflection in daylight. They and ε are means over polarisations. The film is free-standing and has that mean ε, and the sunlight is AM1.5G. The sphere is far smaller than the wavelength, and a value for a range is a mean over photon energy. The dip is the lowest clear local minimum from 390 to 750 nm, and its place is only rough.", "The lowest plasmon is taken as the first energy at which ε₁ rises through zero with an ε₂ under 2, or under 5 if that zero is sharp. The strongest peak of energy loss can lie far higher. Over 8 eV ε₁ often grazes zero, so the plasmon can be many eV wide, and another zero could have counted. Its energy hasn't been tested against measurement."], "values": {"unscreened_plasma_energy_of_free_electrons_eV": 3.53, "least_unscreened_plasma_energy_over_polarisations_eV": 2.32, "polarisation_of_plasmon_and_onset": "along a", "lowest_plasmon_eV": 9.82, "interband_onset_eV": null, "reflectance_percent": {"450 nm": 66, "550 nm": 63, "633 nm": 63, "650 nm": 63}, "permittivity_at_633_nm": {"ε1": -8.5, "ε2": 15}, "dip_in_reflectance": {"wavelength_nm": 560, "reflectance_percent": 63}, "interband_ε2": {"0.5 eV": 67, "0.75 eV": 40, "1 eV": 33, "1.25 eV": 26, "1.5 eV": 21, "2 eV": 14, "3 eV": 4.9, "5 eV": 3.2}, "plasmonic_quality_−ε1/ε2_at_633_nm": 0.58, "colour_CIELAB": {"L*": 84, "a*": -1, "b*": -1, "C*": 2}, "sunlight_absorbed_by_an_opaque_piece_percent": 34, "daylight_through_a_10_nm_film_percent": 31, "width_of_hyperbolic_range_eV": 0.0, "absorption_of_a_small_sphere_in_water_um2_per_um3": {"400 to 700 nm": 28, "700 to 1350 nm": 5.3}, "mean_interband_ε2_from_800_to_2500_nm": 35}, "structure": {"cell": {"a": 7.044, "b": 14.032, "c": 6.362}, "sites": [["Sr", "8j", 0.2152, 0.3348, 0], ["Mg", "4a", 0, 0, 0.25], ["Cu", "4b", 0.5, 0, 0.25], ["Zn", "8j", 0.2224, 0.5841, 0]], "relaxed_in": "r²SCAN", "starting_structure": "a calculated one from the Alexandria database"}, "ground_state": {"method": "r²SCAN", "program": "dft", "energy_above_hull_meV_per_atom": 62, "magnetic_order": "none"}, "notes_on_the_results": {"notes": ["The free electrons' plasma energy is 3.53 eV (4.4 along a, 2.3 along b and 3.5 along c). The plasmon is given for light polarised along a, where the crystal conducts best. With the transitions between bands, the lowest plasmon lies at 9.82 eV, where that polarisation's ε₁ rises through zero and ε₂, with the free electrons' part, is 0.56.", "For light polarised along a, the ε₂ of the transitions between bands is already over 1 at 0.3 eV, the lowest energy that is looked at, so no onset is given. A clear window, in which it stays under 1 just above the plasmon, is looked for only where the plasmon lies under 5 eV.", "At 633 nm, by axis, ε is −9.5 + 12i along a, −3.6 + 17i along b and −12 + 14i along c. Depending on the polarisation, it reflects 65% along a, 56% along b and 69% along c, a contrast of 13 points.", "The absorption of a small sphere of it in water has no strong, clear peak between 0.5 and 5 eV, but rises to 131 μm² per μm³ by 5 eV. The sphere's plasmon needs ε₁ near −3.5 and a small ε₂.", "From 0.80 eV to 0.91 eV, ε₁ is negative for one polarisation and positive for another. But to count as hyperbolic it has to be larger in size than ε₂ in both, and no such range is 0.05 eV wide. Within that stretch it comes nearest at 0.84 eV, where ε is −31 + 37i along a, 1.3 + 33i along b and −23 + 49i along c."]}, "run_times": {"this_property": ["r²SCAN single point with independent-particle optics (12 atoms, 200 k-points, 100-point k-mesh for the optics, 181 bands, k·p interpolation between the k-points): 2.1 min on 4 vCPUs (Intel Xeon)."]}}